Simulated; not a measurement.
{"step": "SiCl3CH3* → SiCl2CH3* + Cl*", "face": "Ni(111)", "about": "Part of a network of reactions for the thermal atomic layer deposition of Ni on itself. The slab was cut from the crystal at rev-vdW-DF2's lattice (a = 3.497 Å), and is 6.1 Å thick, with its lowest 50% of atoms held. It's a magnet in rev-vdW-DF2, with up to 0.7 μB on an atom, and the learned potentials that proposed its structures take no spin. In rev-vdW-DF2's tests of this slab with Cl, CO and an adatom, a finer k-mesh than the energies' moved an energy of adsorption by up to 0.01 eV (0.8%), a wider cell (where the site was the same) by 0.007 eV (0.4%), and more held layers by 0.01 eV (0.6%), where the percentages are of those energies' mean size. r²SCAN+rVV10 makes the clean slab a stronger magnet than rev-vdW-DF2 does (0.81 μB an atom against 0.65), and can stand apart on it: counted from CH₄ and H₂, it puts a C atom 0.48 eV higher, against at most 0.13 on the pure metals without spin.", "method": "Plane-wave PAW DFT in our DFT code. rev-vdW-DF2 made the structures and vibrations, from starts that learned potentials proposed, and r²SCAN+rVV10, optB88-vdW and RPBE are single points on those structures. optB88-vdW is close kin to rev-vdW-DF2, so their agreement shows little, and RPBE has no dispersion, so it binds large fragments too weakly. A star marks what is adsorbed. Each fragment is alone in its cell on a clean face, where a film that grows is crowded and rough. Energies are electronic, with no zero-point energy unless they say so. The slab is Ni64, with its lowest 32 atoms held, in a cell of 0.85 nm² by 25 Å, with a dipole correction. Its k-mesh is 2×2 shifted for structures and 3×3 shifted for energies, which are extrapolated from a Gaussian smearing of 0.2 eV. Each energy had a search for lower electronic states. rev-vdW-DF2's also tested for a magnet, and the other methods have spin only where it found one. Wavenumbers are with the slab held still, so by the reduced mass the stretch of a bond to one of its atoms is too low, by up to about half where that atom is much the lighter. Reactants and products are each at their lowest found, and apart, from runs that aren't among those timed here. For a metal complex that any cycle doses, a whole silane, H2, O2, O3 and N2O, that is only among the forms in which it lands from the gas. Free molecules and solids were relaxed in rev-vdW-DF2 too, in cells and meshes of their own, and each method has one cutoff for them and the slab. Atoms count as bonded within 1.22 times the sum of their covalent radii plus 0.1 Å, and hollows of different stacking aren't told apart.", "search": "The learned potential PET-MAD began 18 scans and 40 guesses with the bonds half made, and refined the lowest, which it also tried at 24 other places. Another learned potential climbed from 32 copies of the lowest tops. DFT tried 4 of the lowest paths, and a lower one may exist. Moves between sites and conformers are taken to be faster than the step. One calculator jumped between all these structures, which is the likely cause of any warning on its trajectory's energy.", "known_errors": ["Against 15 barriers of small molecules on Ru, Rh, Ir and NiAl, derived from measurements (three are those of functionals that match molecular beams, one of them RPBE), the mean absolute error was 0.41 eV (46% of the mean size) in rev-vdW-DF2, 0.50 (55%) in r²SCAN+rVV10, 0.35 (39%) in optB88-vdW and 0.16 (18%) in RPBE. On average rev-vdW-DF2 put the 7 from the gas 0.56 eV (77%) too low, the 5 splittings on the surface 0.29 eV (31%) too low and the 3 recombinations 0.28 eV (22%) too high. In rev-vdW-DF2, 29 differences between them of over 0.2 eV (0.87 on average) were 58% off, and 86% had the right sign. So rev-vdW-DF2 missed our pass mark (0.2 eV and 25%, with differences under 50% off and 85% right in sign). RPBE met it. Trends between faces are barely tested. No measured case had a halogen, a precursor or a large ligand, or was on Mo or a silicide.", "A random 162 steps were searched again on PET-MAD alone, about three times as hard and from another seed. In rev-vdW-DF2 its top was over 0.1 eV lower (about 14% of a typical barrier) in 24, and that much higher in 11. Only 10 of the lower ones were converged saddles that lead to the products, and those were at most 0.5 eV lower.", "As a test of the program alone, VASP made r²SCAN+rVV10 single points on the same structures for 1099 steps of smaller fragments without spin. Its barriers differed from our DFT code's by a mean 0.004 eV (0.6% of their mean size), and by at most 0.03."], "outcome": "The top is a saddle that was converged on DFT's forces, with a negative curvature along its mode. DFT relaxations from its two sides gave the structures before and after it. Those could stop at 0.05 eV/Å, so either may be a shelf and no true minimum.", "top_above_the_reactants_eV": {"rev-vdW-DF2": 0.41, "r²SCAN+rVV10": 0.38, "optB88-vdW": 0.46, "RPBE": 0.92, "range": "0.54 eV, 100% of their mean size (0.08 eV without RPBE)"}, "top_above_the_free_molecule_eV": {"rev-vdW-DF2": -0.08, "r²SCAN+rVV10": -0.24, "optB88-vdW": -0.15, "RPBE": 1.29, "range": "1.53 eV, 348% of their mean size (0.16 eV without RPBE)", "signs": "differ, but only by RPBE's"}, "reaction_energy_eV": {"rev-vdW-DF2": -1.43, "r²SCAN+rVV10": -1.79, "optB88-vdW": -1.26, "RPBE": -0.7, "range": "1.09 eV, 84% of their mean size (0.53 eV without RPBE)", "signs": "agree"}, "rates": {"about": "By transition-state theory, at kT/h over the highest in free energy of the top and the two sides, with no tunnelling, diffusion or count of equivalent paths. Where two fragments meet, a constant is per site, and is to be multiplied by both coverages. The adsorbate's atoms vibrate harmonically on a rigid slab, with imaginary modes and those under 50 cm⁻¹ raised to that, which understates the entropy of what is loosely bound.", "°C": [200, 300, 400], "forward": {"rev-vdW-DF2_zero_point_change_to_the_top_eV": -0.01, "rev-vdW-DF2_prefactor_over_the_top_at_300_°C_per_s": "1.4e+12", "log10_rate_constant_per_s": {"rev-vdW-DF2": [7.9, 8.7, 9.2], "r²SCAN+rVV10": [8.2, 8.9, 9.4], "optB88-vdW": [7.4, 8.2, 8.8], "RPBE": [2.4, 4.2, 5.4], "range": [5.8, 4.7, 4.0], "range_without_RPBE": [0.8, 0.7, 0.6]}}, "backward": {"rev-vdW-DF2_zero_point_change_to_the_top_eV": 0.01, "rev-vdW-DF2_prefactor_over_the_top_at_300_°C_per_s": "5.7e+12", "log10_rate_constant_per_s": {"rev-vdW-DF2": [-6.9, -3.5, -1.1], "r²SCAN+rVV10": [-10.5, -6.4, -3.6], "optB88-vdW": [-5.7, -2.5, -0.2], "RPBE": [-4.7, -1.6, 0.5], "range": [5.8, 4.8, 4.1], "range_without_RPBE": [4.8, 3.9, 3.4]}}, "from_the_gas": {"about": "Of an ideal gas that is trapped at every collision, and then either leaves or takes this step, on 15 sites a nm².", "collisions_per_site_and_s_at_10_Pa": [6600.0, 6000.0, 5500.0], "log10_chance_per_collision": {"rev-vdW-DF2": [-3.5, -3.5, -3.4], "r²SCAN+rVV10": [-1.8, -2.0, -2.2], "optB88-vdW": [-2.7, -2.8, -2.9], "RPBE": [-18.1, -15.5, -13.6], "range": [16.3, 13.5, 11.4], "range_without_RPBE": [1.7, 1.5, 1.2]}}}, "in_rev-vdW-DF2": {"apart": {"SiCl3CH3*": "no bond to the slab", "SiCl2CH3*": "Si to 3 Ni; Cl to 1 Ni (×2)", "Cl*": "Cl to 3 Ni"}, "along_the_path": {"before": {"eV_against_the_top_on_the_structures_mesh": -0.34, "parting_Si5–Cl8_Å": 2.06, "bonded": "no bond to the slab"}, "top": {"eV_against_the_top_on_the_structures_mesh": 0.0, "parting_Si5–Cl8_Å": 2.11, "bonded": "Cl to 1 Ni (×3)"}, "after": {"eV_against_the_top_on_the_structures_mesh": -1.85, "parting_Si5–Cl8_Å": 4.33, "bonded": "Si to 3 Ni; Cl to 1 Ni (×2); Cl to 3 Ni"}}, "at_the_top": {"bonds_to_the_slab_Å": {"Cl6–Ni(s)": [2.5], "Cl7–Ni(s)": [2.49], "Cl8–Ni(s)": [2.5]}, "own_bonds_Å": {"C1–H2": 1.1, "C1–H3": 1.1, "C1–H4": 1.1, "C1–Si5": 1.86, "Si5–Cl6": 2.11, "Si5–Cl7": 2.11, "Si5–Cl8": 2.11}, "bader_charge_e": -0.09, "bader_charges_e": {"C1": -0.71, "H2": 0.03, "H3": 0.03, "H4": 0.03, "Si5": 2.62, "Cl6": -0.7, "Cl7": -0.7, "Cl8": -0.7}, "work_function_eV": {"clean": 5.33, "with_it": 4.03}, "d_band_centre_of_the_bonded_atoms_when_clean_eV": -1.46, "moment_of_the_cell_μB": {"clean": 41.45, "with_it": 40.89}, "largest_move_of_a_slab_atom_Å": 0.08, "wavenumbers_cm-1": "125i 36 39 44 69 70 123 123 146 202 220 221 336 471 471 696 791 791 1244 1402 1403 2952 3037 3037", "structure_Å": "C1 0.00 0.00 4.83; H2 -0.52 0.89 5.21; H3 -0.52 -0.90 5.21; H4 1.03 0.00 5.21; Si5 0.00 0.00 2.97; Cl6 1.03 1.79 2.54; Cl7 1.03 -1.79 2.54; Cl8 -2.07 0.00 2.54; Ni(s) 1.22 2.14 0.08; Ni(s) 1.22 -2.12 0.08; Ni(s) -2.46 0.01 0.08"}}, "notes": ["SiCl3CH3* is taken as it lands from the gas, with no full bond from its Si to the slab. A form with one may be much lower, and may be the one in which it lands on another face.", "In RPBE the reactant lies above the free molecule at this structure, so that method's rates here mean little."], "run_times": ["a search for a fragment's poses with the learned potential PET-MAD (72 atoms): 569 s on 16 vCPUs (AMD EPYC).", "a search for a step's saddles with the learned potential PET-MAD (72 atoms): 1,545 s on 16 vCPUs (AMD EPYC).", "rev-vdW-DF2 search for a saddle and its ends in our DFT code, with the learned potential PET-MAD choosing the steps, 2 runs (72 atoms): 1,415 to 4,668 s each on 16 vCPUs (Intel Xeon).", "rev-vdW-DF2 relaxation of a slab in our DFT code (64 atoms): 78 s on 16 vCPUs (AMD EPYC).", "rev-vdW-DF2 single point on a slab in our DFT code, with a search for lower electronic states, 3 runs (64 to 72 atoms): 123 to 337 s each on 16 vCPUs (AMD EPYC, Intel Xeon).", "r²SCAN+rVV10 single point on a slab in our DFT code, with a search for lower electronic states, 2 runs (64 to 72 atoms): 644 to 859 s each on 16 vCPUs (AMD EPYC).", "optB88-vdW single point on a slab in our DFT code, with a search for lower electronic states, 2 runs (64 to 72 atoms): 439 to 463 s each on 16 vCPUs (Intel Xeon).", "RPBE single point on a slab in our DFT code, with a search for lower electronic states, 2 runs (64 to 72 atoms): 152 to 187 s each on 16 vCPUs (AMD EPYC, Intel Xeon).", "searches for saddles and their ends with a learned potential, and not DFT (72 atoms): 18 s on one shared H100.", "rev-vdW-DF2 force constants of an adsorbate by finite differences in our DFT code, 2 runs (72 atoms): 812 to 1,066 s each on 16 vCPUs (Intel Xeon)."]}